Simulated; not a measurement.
{"formula": "BaMgGe", "space_group": "P4/nmm", "property": "Seebeck coefficient against doping and temperature", "of": {"carriers": "holes"}, "method": {"name": "Boltzmann equation at a constant relaxation time, on HSE06's bands with spin–orbit coupling, as our own script fitted them to its levels and r²SCAN's", "program": "The DFT code and BoltzTraP2 26.3.1", "known_error": "In our tests on five undoped semimetals at 300 K, it had the wrong sign in two, and missed the measured coefficients by 8 to 79 μV/K, while it gave another, Fe₂VAl, a false gap of about 1 eV. In later tests with the DFT code on ScAs and WSi₂, whose bands overlap by over 1 eV, it had the right signs, and missed their small coefficients by up to 7 μV/K. Our only test on a doped crystal whose bands overlap by over 0.1 eV in r²SCAN was Cu₃SbSe₄, which is really a semiconductor, and there it missed measured coefficients by up to 370 μV/K."}, "notes": ["BoltzTraP2 interpolated the bands from 451 k-points that symmetry leaves distinct, and misses further points near the edges by about 4 meV.", "Each mass is that of one parabolic band with as many holes and the same conductivity or Seebeck coefficient. Those are of the holes alone, and count the undoped crystal's own among them.", "The values without an axis are for grains of all orientations side by side.", "While one sign of carrier conducts, the coefficient depends on how the relaxation time changes with energy, and not on its length. The second set of values has scattering in proportion to the density of states, which in doped crystals missed measurements by more, nearly always falling short, and sometimes had the wrong sign. Among undoped semimetals it had the measured sign in CoSi, NbP, NbAs, TaAs and ScAs, but on r²SCAN's bands not in Fe₂VAl.", "Doping only moves the Fermi level in the static crystal's bands, which is crude at 10²¹ per cm³. Phonon drag and polarons are left out, and whether the crystal can be so doped or so heated isn't calculated."], "caution": "Some of these results are doubtful; see the notes after them.", "values": {"net_doping_per_cm3": [1e+18, 1e+19, 1e+20, 1e+21], "seebeck_coefficient_microvolt_per_K": {"300 K": [14, 14, 16, 21], "600 K": [25, 26, 33, 34], "900 K": [32, 33, 42, 46]}, "seebeck_coefficient_with_scattering_by_density_of_states_microvolt_per_K": {"300 K": [4, 4, 5, 6], "600 K": [0, 1, 7, 8], "900 K": [-5, -4, 3, 5]}, "seebeck_coefficient_by_axis_microvolt_per_K": {"a": {"300 K": [17, 18, 19, 23], "600 K": [32, 33, 40, 36], "900 K": [41, 42, 52, 49]}, "c": {"300 K": [-8, -8, -11, -20], "600 K": [-18, -18, -18, -25], "900 K": [-32, -32, -31, -21]}}, "conductivity_over_relaxation_time_1e18_per_ohm_m_s": {"300 K": [24, 25, 27, 64], "600 K": [25, 26, 28, 63], "900 K": [27, 28, 29, 60]}, "conductivity_over_relaxation_time_by_axis_1e18_per_ohm_m_s": {"a": {"300 K": [32, 32, 35, 93], "600 K": [33, 33, 37, 91], "900 K": [36, 36, 39, 86]}, "c": {"300 K": [10, 10, 9.6, 6.0], "600 K": [10, 10, 9.6, 6.2], "900 K": [10, 10, 9.8, 6.7]}}, "undoped_seebeck_coefficient_microvolt_per_K": {"300 K": 14, "600 K": 25, "900 K": 31}, "undoped_seebeck_coefficient_with_scattering_by_density_of_states_microvolt_per_K": {"300 K": 4, "600 K": 0, "900 K": -5}, "undoped_seebeck_coefficient_by_axis_microvolt_per_K": {"a": {"300 K": 17, "600 K": 32, "900 K": 41}, "c": {"300 K": -8, "600 K": -18, "900 K": -32}}, "undoped_conductivity_over_relaxation_time_1e18_per_ohm_m_s": {"300 K": 24, "600 K": 25, "900 K": 27}, "undoped_conductivity_over_relaxation_time_by_axis_1e18_per_ohm_m_s": {"a": {"300 K": 31, "600 K": 33, "900 K": 36}, "c": {"300 K": 10, "600 K": 10, "900 K": 10}}, "undoped_carriers_of_each_sign_per_cm3": {"300 K": 1.3e+20, "600 K": 1.5e+20, "900 K": 1.7e+20}, "fermi_level_below_the_valence_band_top_eV": {"300 K": [0.15, 0.15, 0.19, 0.48], "600 K": [0.15, 0.15, 0.19, 0.47], "900 K": [0.14, 0.14, 0.18, 0.46]}, "conductivity_mass_in_electron_masses": {"300 K": [0.31, 0.31, 0.32, 0.44], "600 K": [0.32, 0.32, 0.33, 0.45], "900 K": [0.34, 0.34, 0.35, 0.48]}, "seebeck_mass_in_electron_masses": {"300 K": [0.54, 0.54, 0.56, 0.71], "600 K": [0.59, 0.59, 0.61, 0.6], "900 K": [0.62, 0.62, 0.63, 0.59]}, "highest_power_factor_over_relaxation_time_1e10_W_per_m_K2_s": {"300 K": 3.2, "600 K": 9.1, "900 K": 15}, "doping_at_that_power_factor_per_cm3": {"300 K": 5e+20, "600 K": 6e+20, "900 K": 7e+20}, "seebeck_coefficient_at_that_power_factor_microvolt_per_K": {"300 K": 27, "600 K": 44, "900 K": 55}, "overlap_of_these_bands_eV": 0.35}, "structure": {"origin_choice": 2, "cell": {"a": 4.675, "c": 7.899}, "sites": [["Ba", "2c", 0.25, 0.25, 0.3379], ["Mg", "2a", 0.75, 0.25, 0], ["Ge", "2c", 0.25, 0.25, 0.795]], "relaxed_in": "r²SCAN", "starting_structure": "a measured one from the Crystallography Open Database"}, "ground_state": {"method": "r²SCAN", "program": "dft", "energy_above_hull_meV_per_atom": 0, "magnetic_order": "none"}, "notes_on_the_results": {"notes": ["The bands are r²SCAN's, corrected by a fit to HSE06's own levels at 56 k-points. Near the edges the fit misses a point that is left out of it by about 5 meV, on average.", "The bands have an overlap of 0.35 eV, against an overlap of 0.33 eV in r²SCAN with spin–orbit coupling. A narrow gap or an overlap can change much with the method, and these results with it.", "Within 0.3 eV of their top, the valence bands have maxima at a point near k = (0.06, 0, 0.5) (4 valleys) and at Z (one valley, 0.21 eV lower). Here k is in the reciprocal axes of the conventional cell. Valleys with a barrier of under 15 meV between them count as one.", "If the real crystal has a gap, even HSE06 may leave it too narrow or closed, since the structure was relaxed without one, which can move the bonds that set it.", "The undoped crystal's own electrons and holes change the coefficient by 10 μV/K or more up to 10²⁰ per cm³ at 300 K, up to 10²⁰ at 600 K and up to 10²⁰ at 900 K, and the second set's often at heavier doping and lower temperature too. Those values hang on the overlap, and on giving electrons and holes the same relaxation time.", "The undoped values hang on the overlap, and the coefficient above all on the assumption that electrons and holes have the same relaxation time. At 900 K the two sets disagree even in its sign, so the bands alone don't settle it.", "The highest power factor is sought among the dopings of 10¹⁷ to 10²¹ per cm³ that give the coefficient the carriers' own sign, and leave the Fermi level within 0.5 eV of the overlap. At 300, 600 and 900 K its coefficient is under 100 μV/K in size, so the carriers' own conduction of heat would leave a poor thermoelectric.", "The remaining notes are on the crystal's structure and ground state.", "Learned potentials relaxed some other structures of this formula and put them higher, and DFT didn't calculate them, so one may still be lower."]}, "run_times": {"this_property": ["r²SCAN+SOC single point with band energies, 8 runs (6 atoms, 294 k-points): from 10 s (bands at 10 k-points) to 24 s (bands at 66 k-points) on 16 vCPUs (AMD EPYC), summing to 2.2 min.", "Gaussian-process model of a hybrid's correction to the bands, 3 runs: 1 to 2 s each on 4 vCPUs (Intel Xeon), summing to 5 s.", "HSE06+SOC single point with band energies, 2 runs (6 atoms, 32 k-points, light settings): 6.3 min (bands at 20 k-points) and 7.4 min (bands at 26 k-points) on 16 vCPUs (AMD EPYC).", "BoltzTraP2, band interpolation and Boltzmann transport (6 atoms, 8 bands, 451 irreducible k-points): 12 s on 4 vCPUs (Intel Xeon).", "BoltzTraP2, band interpolation and search for valleys (6 atoms, 8 bands, 451 irreducible k-points): 11 s on 4 vCPUs (Intel Xeon).", "Together these used 4.3 vCPU-hours."]}}